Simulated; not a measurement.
{"formula": "Mg2Ni3Si", "space_group": "R-3m", "property": "phonon-limited electrical resistivity", "method": {"name": "Harmonic phonons and their coupling to the electrons by linear response in r²SCAN, without spin–orbit coupling, and then the Boltzmann equation, whose result our own script scales to the converged plasma energy", "program": "dft", "known_error": "In our tests it gave 0.35 to 1.6 times the measured resistivities of 37 compounds, and typically 0.85 times."}, "notes": ["The mesh of phonons stands for a supercell 14 Å wide. The electrons' smearing of 0.4 eV, with which the phonons were calculated, can hide a weak charge-density wave. For the sums over the Fermi surface, the phonons and their coupling were interpolated onto a much denser mesh.", "The resistivity that is given without an axis is the inverse of the conductivity's mean over directions, the mean free path is a mean too, and the plasma energy a root mean square.", "In our tests on 20 superconductors, λ in r²SCAN was typically 1.5 times the value inferred from experiment."], "caution": "Some of these results are doubtful; see the notes after them.", "values": {"resistivity_300K_microohm_cm": 13, "resistivity_by_axis_300K_microohm_cm": {"a": 24, "c": 6.9}, "resistivity_rise_300K_percent_per_K": 0.39, "resistivity_77K_microohm_cm": 1.4, "resistivity_of_8nm_wire_along_best_of_three_axes_300K_microohm_cm": 17, "current_weighted_mean_free_path_300K_nm": 14, "drude_lifetime_300K_fs": 26, "electronic_thermal_conductivity_by_wiedemann_franz_300K_W_per_m_K": 55, "plasma_energy_eV": 3.8, "plasma_energy_by_axis_eV": {"a": 2.7, "c": 5.3}, "root_mean_square_fermi_speed_1e6_m_per_s": 0.43, "states_of_both_spins_at_fermi_level_per_eV_per_atom": 0.38, "electron_phonon_coupling_lambda": 0.16, "transport_electron_phonon_coupling": 0.18, "phonon_energy_below_which_half_of_the_transport_coupling_lies_meV": 23, "phonon_energy_below_which_half_of_the_resistivity_at_77K_lies_meV": 20}, "structure": {"cell": {"a": 4.949, "c": 10.97}, "sites": [["Mg", "6c", 0, 0, 0.3746], ["Ni", "9d", 0.5, 0, 0.5], ["Si", "3a", 0, 0, 0]], "relaxed_in": "r²SCAN", "starting_structure": "a calculated one from the Materials Project"}, "ground_state": {"method": "r²SCAN", "program": "dft", "energy_above_hull_meV_per_atom": 0, "magnetic_order": "none"}, "notes_on_the_results": {"notes": ["In μΩ cm, the resistivity is 1207 times the transport coupling, λ_tr, over the square of the plasma energy in eV, times 0.92 for how fully 300 K excites the phonons, and times 0.96 for the rest: the current favours the states that scatter least, and the bands change within kT of the Fermi level. The rise with temperature and the value at 77 K are by Ziman's formula, which at 77 K lay 10 to 80% above the full Boltzmann equation in our tests.", "The wire is a square one along c, the best of three directions at right angles, whose walls scatter every electron diffusely. Wires in other directions may differ: in our two tests on cubic metals, they gave up to 7% more in NiAl, and about twice as much in ReO₃.", "The mean free path isn't scaled to the converged plasma energy, and its convergence with the mesh for the Fermi surface wasn't checked. With an eighth of the points on the mesh for the Fermi surface, the resistivity comes out 10% lower, and changes by up to 13% along single directions, and the wire's differs by 6%. That is usually mostly the coarser mesh's own error, and no error bar. The full mesh's density of states is within 3% of the converged one. The phonons' own mesh wasn't refined. The phonons were calculated directly at none of the wavevectors that would double the primitive cell, so an instability there could be missed."]}, "run_times": {"this_property": ["r²SCAN single point, 2 runs (6 atoms): 5 s (5×5×5 k-mesh) and 14 s (11×11×11 k-mesh) on 4 vCPUs (AMD EPYC).", "r²SCAN relaxation (6 atoms, 8×8×8 k-mesh, 4 steps): 10 s on 4 vCPUs (AMD EPYC).", "r²SCAN DFPT electron–phonon coupling with its ground state, Boltzmann resistivity and Eliashberg equations (6 atoms, 6×6×6 k-mesh, 3×3×3 q-mesh, 18×18×18 fine k- and q-mesh): 48 min on 60 vCPUs (Intel Xeon).", "Together these used 48 vCPU-hours."]}}